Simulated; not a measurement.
{"formula": "HfSiO4", "space_group": "I4_1/amd", "property": "a dopant's or impurity's charge states, levels and formation energy", "of": {"defect": "Pd on Hf's site"}, "series": ["Guests on Hf's site in HfSiO4 (I4_1/amd)", "Pd on Hf's site in different crystals"], "results": {"r²SCAN": {"method": {"name": "r²SCAN supercell at one k-point, searched from several starting structures in PBEsol, corrected for its size, and set against HSE06's band edges", "program": "VASP 6.6.1 for the supercells and the alignment of the band edges, and our DFT code for the host's permittivities, gap in HSE06 and competing phases, with our own scripts for the search, the relaxations and the size correction", "known_error": "As it's run here, against 33 measured levels of 4d and 5d metals on a site (21 in Si or Ge), this method was 0.18 eV off on average, or 14% of the gap (35% at worst), and mostly too high, where guessing mid-gap is 26% off. Any that it didn't find in the gap (5) count as at its edge. That passed our mark. The tests of the method as it's run here weren't blind: the calculation, and our rules for which values count, were refined after results on those cases had been seen, though nothing was fitted to them. Formation energies were checked only for 8 interstitial 3d metals in Si, and were 0.43 eV (16%) from measured ones on average, and mostly too low.", "formation_energies": "They are VASP's, and aren't shifted to our DFT code's, since no repeat in that code gave one. Only one of the host's elements is set by our DFT code's formation energy of the host. VASP's PAW files here are lighter, and on 247 binary compounds such files' formation energies differed from our DFT code's by 2% on average, but by up to 0.6 eV an ion in oxides."}, "values": {"stable_charges": null, "transition_levels": null, "formation_energy_with_fermi_level_at_valence_band_top_eV": null, "formation_energy_with_fermi_level_in_mid_gap_eV": null}}, "HSE06": {"method": {"name": "HSE06 supercell at one k-point, with the atoms relaxed from where r²SCAN left them after a search in PBEsol, and corrected for its size", "program": "Our DFT code, after the semilocal runs in VASP 6.6.1, with our own scripts for the search, the relaxations and the size correction", "known_error": "As it's run here, against 33 measured levels of 4d and 5d metals on a site (21 in Si or Ge), this method was 0.12 eV off on average, or 10% of the gap (32% at worst), and mostly too high, where guessing mid-gap is 26% off. Any that it didn't find in the gap (6) count as at its edge. That passed our mark. The tests of the method as it's run here weren't blind: the calculation, and our rules for which values count, were refined after results on those cases had been seen, though nothing was fitted to them."}, "values": {"stable_charges": null, "transition_levels": null}}, "DD-RSH-CAM": {"method": {"name": "DD-RSH-CAM supercell at one k-point, with the atoms relaxed from where r²SCAN left them after a search in PBEsol, and corrected for its size", "program": "Our DFT code, after the semilocal runs in VASP 6.6.1, with our own scripts for the search, the relaxations and the size correction", "known_error": "As it's run here, against 31 measured levels of 4d and 5d metals on a site (21 in Si or Ge), this method was 0.17 eV off on average, or 13% of the gap (32% at worst), and mostly too high, where guessing mid-gap is 25% off. Any that it didn't find in the gap (6) count as at its edge. That passed our mark. It gave no value for 2 more. The tests of the method as it's run here weren't blind: the calculation, and our rules for which values count, were refined after results on those cases had been seen, though nothing was fitted to them."}, "values": {"stable_charges": null, "transition_levels": null}}}, "agreement": "No functional gave this defect settled charges or levels, so there are none to compare.", "explaining_quantities": {"about": "These are for the first supercell, and the charges that came out stable, except those whose energy is only an estimate. Each functional relaxes from the last one's structure, and stops once it's predicted to gain under 8 meV more (16 in r²SCAN, after its first step), so distances may be a few hundredths of an Å off its own minimum, or still the last one's. One k-point can split bonds that should be equal, by as much as 6% for a soft centre in a narrow gap, and so a splitting of that size doesn't show a real distortion. A guest's move off its site may be false too. Orbitals are Kohn–Sham ones at the supercell's one k-point, which misses the band edges, and count from that functional's own valence-band top with no correction for the cell's charge, so they aren't transition levels. The nearest atoms needn't all be bonded.", "host_band_edges_on_r²SCAN's_structure_with_the_mean_potentials_aligned": {"r²SCAN": {"valence_band_top_eV": 0.0, "conduction_band_bottom_eV": 5.95}, "HSE06": {"valence_band_top_eV": -0.82, "conduction_band_bottom_eV": 6.43}}, "r²SCAN": {"moments_and_shares": "within VASP's atomic spheres", "nearest_atoms_of_the_replaced_atom_Å": {"O": [2.11, 2.11, 2.11, 2.11, 2.26, 2.26, 2.26, 2.26]}, "by_charge": {"+2": {"is_settled": false, "nearest_atoms_Å": {"O": [1.93, 2.0, 2.02, 2.03, 2.07, 2.11, 2.74], "Si": [2.65]}, "guest_off_its_site_Å": 0.44, "largest_move_of_a_host_atom_Å": 1.02, "the_cell's_moment_μB": 0, "highest_filled_orbital": {"eV": -0.01, "percent_on_the_guest": 0}, "lowest_empty_orbital": {"eV": 1.46, "percent_on_the_guest": 54}}, "0": {"is_settled": false, "nearest_atoms_Å": {"O": [1.98, 1.98, 2.02, 2.02, 2.18, 2.19, 2.85], "Si": [2.66]}, "guest_off_its_site_Å": 0.45, "largest_move_of_a_host_atom_Å": 0.21, "the_cell's_moment_μB": 0, "highest_filled_orbital": {"eV": 0.2, "percent_on_the_guest": 1}, "lowest_empty_orbital": {"eV": 1.28, "percent_on_the_guest": 53}}, "-1": {"is_settled": false, "nearest_atoms_Å": {"O": [2.03, 2.03, 2.15, 2.15, 2.22, 2.23, 2.79], "Si": [2.73]}, "guest_off_its_site_Å": 0.35, "largest_move_of_a_host_atom_Å": 0.23, "the_cell's_moment_μB": 1, "moment_on_the_guest_μB": 0.64, "highest_filled_orbital": {"eV": 0.94, "percent_on_the_guest": 50}, "lowest_empty_orbital": {"eV": 2.01, "percent_on_the_guest": 60}}, "-2": {"is_settled": false, "nearest_atoms_Å": {"O": [2.18, 2.19, 2.19, 2.2, 2.48, 2.49, 2.49, 2.5]}, "guest_off_its_site_Å": 0.01, "largest_move_of_a_host_atom_Å": 0.24, "the_cell's_moment_μB": 2, "moment_on_the_guest_μB": 1.54, "highest_filled_orbital": {"eV": 1.57, "percent_on_the_guest": 60}, "lowest_empty_orbital": {"eV": 2.85, "percent_on_the_guest": 81}}, "-3": {"is_settled": false, "nearest_atoms_Å": {"O": [2.22, 2.22, 2.23, 2.23, 2.6, 2.6, 2.63, 2.63]}, "guest_off_its_site_Å": 0.02, "largest_move_of_a_host_atom_Å": 0.36, "the_cell's_moment_μB": 1, "moment_on_the_guest_μB": 0.87, "highest_filled_orbital": {"eV": 4.1, "percent_on_the_guest": 88}, "lowest_empty_orbital": {"eV": 5.62, "percent_on_the_guest": 84}}, "-4": {"is_settled": false, "nearest_atoms_Å": {"O": [2.21, 2.21, 2.42, 2.44, 2.56, 2.58, 2.99], "Si": [2.29]}, "guest_off_its_site_Å": 0.58, "largest_move_of_a_host_atom_Å": 0.79, "the_cell's_moment_μB": 0, "highest_filled_orbital": {"eV": 4.73, "percent_on_the_guest": 84}, "lowest_empty_orbital": {"eV": 5.93, "percent_on_the_guest": 5}}}}, "HSE06": {"moments_and_shares": "Hirshfeld's and Voronoi's, in our DFT code", "nearest_atoms_of_the_replaced_atom_Å": {"O": [2.12, 2.12, 2.12, 2.12, 2.26, 2.26, 2.26, 2.26]}, "by_charge": {"+2": {"is_settled": false, "nearest_atoms_Å": {"O": [1.9, 1.97, 2.0, 2.0, 2.05, 2.12, 2.73], "Si": [2.64]}, "guest_off_its_site_Å": 0.45, "largest_move_of_a_host_atom_Å": 1.04, "the_cell's_moment_μB": 0, "highest_filled_orbital": {"eV": 0.0, "percent_on_the_guest": 0}, "lowest_empty_orbital": {"eV": 2.87, "percent_on_the_guest": 49}}, "0": {"is_settled": false, "nearest_atoms_Å": {"O": [1.94, 1.94, 2.0, 2.0, 2.18, 2.18, 2.87], "Si": [2.64]}, "guest_off_its_site_Å": 0.46, "largest_move_of_a_host_atom_Å": 0.21, "the_cell's_moment_μB": 0, "highest_filled_orbital": {"eV": 0.25, "percent_on_the_guest": 0}, "lowest_empty_orbital": {"eV": 2.65, "percent_on_the_guest": 49}}, "-1": {"is_settled": false, "nearest_atoms_Å": {"O": [2.01, 2.01, 2.12, 2.12, 2.23, 2.23, 2.8], "Si": [2.71]}, "guest_off_its_site_Å": 0.37, "largest_move_of_a_host_atom_Å": 0.22, "the_cell's_moment_μB": 1, "moment_on_the_guest_μB": 0.65, "highest_filled_orbital": {"eV": 0.83, "percent_on_the_guest": 37}, "lowest_empty_orbital": {"eV": 3.47, "percent_on_the_guest": 56}}, "-2": {"is_settled": false, "nearest_atoms_Å": {"O": [2.16, 2.18, 2.18, 2.2, 2.45, 2.48, 2.48, 2.51]}, "guest_off_its_site_Å": 0.02, "largest_move_of_a_host_atom_Å": 0.23, "the_cell's_moment_μB": 2, "moment_on_the_guest_μB": 1.56, "highest_filled_orbital": {"eV": 1.44, "percent_on_the_guest": 48}, "lowest_empty_orbital": {"eV": 4.51, "percent_on_the_guest": 77}}, "-3": {"is_settled": false, "nearest_atoms_Å": {"O": [2.22, 2.22, 2.23, 2.23, 2.59, 2.59, 2.61, 2.61]}, "guest_off_its_site_Å": 0.01, "largest_move_of_a_host_atom_Å": 0.35, "the_cell's_moment_μB": 1, "moment_on_the_guest_μB": 0.85, "highest_filled_orbital": {"eV": 3.97, "percent_on_the_guest": 80}, "lowest_empty_orbital": {"eV": 7.21, "percent_on_the_guest": 1}}}}, "DD-RSH-CAM": {"moments_and_shares": "Hirshfeld's and Voronoi's, in our DFT code", "nearest_atoms_of_the_replaced_atom_Å": {"O": [2.13, 2.13, 2.13, 2.13, 2.26, 2.26, 2.26, 2.26]}, "by_charge": {"+2": {"is_settled": false, "nearest_atoms_Å": {"O": [1.88, 1.95, 1.99, 1.99, 2.04, 2.13, 2.73], "Si": [2.63]}, "guest_off_its_site_Å": 0.47, "largest_move_of_a_host_atom_Å": 1.07, "the_cell's_moment_μB": 0, "highest_filled_orbital": {"eV": 0.0, "percent_on_the_guest": 0}, "lowest_empty_orbital": {"eV": 4.62, "percent_on_the_guest": 50}}, "0": {"is_settled": false, "nearest_atoms_Å": {"O": [1.91, 1.92, 1.99, 1.99, 2.2, 2.21, 2.88], "Si": [2.63]}, "guest_off_its_site_Å": 0.48, "largest_move_of_a_host_atom_Å": 0.21, "the_cell's_moment_μB": 0, "highest_filled_orbital": {"eV": 0.26, "percent_on_the_guest": 0}, "lowest_empty_orbital": {"eV": 4.32, "percent_on_the_guest": 51}}, "-1": {"is_settled": false, "nearest_atoms_Å": {"O": [2.0, 2.0, 2.1, 2.1, 2.25, 2.26, 2.8], "Si": [2.7]}, "guest_off_its_site_Å": 0.38, "largest_move_of_a_host_atom_Å": 0.22, "the_cell's_moment_μB": 1, "moment_on_the_guest_μB": 0.7, "highest_filled_orbital": {"eV": 0.54, "percent_on_the_guest": 28}, "lowest_empty_orbital": {"eV": 5.05, "percent_on_the_guest": 58}}, "-2": {"is_settled": false, "nearest_atoms_Å": {"O": [2.18, 2.19, 2.2, 2.21, 2.45, 2.47, 2.48, 2.5]}, "guest_off_its_site_Å": 0.02, "largest_move_of_a_host_atom_Å": 0.23, "the_cell's_moment_μB": 2, "moment_on_the_guest_μB": 1.65, "highest_filled_orbital": {"eV": 0.97, "percent_on_the_guest": 39}, "lowest_empty_orbital": {"eV": 6.78, "percent_on_the_guest": 80}}, "-3": {"is_settled": false, "nearest_atoms_Å": {"O": [2.25, 2.25, 2.26, 2.26, 2.59, 2.59, 2.6, 2.6]}, "guest_off_its_site_Å": 0.01, "largest_move_of_a_host_atom_Å": 0.34, "the_cell's_moment_μB": 1, "moment_on_the_guest_μB": 0.88, "highest_filled_orbital": {"eV": 3.93, "percent_on_the_guest": 81}, "lowest_empty_orbital": {"eV": 8.84, "percent_on_the_guest": 0}}}}}, "structure": {"host": {"relaxed_in": "r²SCAN", "relaxed_by": "our DFT code", "origin_choice": 2, "cell": {"a": 6.581, "c": 5.971}, "sites": [["Hf", "4a", 0, 0.75, 0.125], ["Si", "4b", 0, 0.25, 0.375], ["O", "16h", 0, 0.0654, 0.1948]], "starting_structure": "a measured one from the Crystallography Open Database"}, "defect_in_r²SCAN": {"supercell_vectors_Å": [[6.581, -6.581, 5.971], [6.581, 6.581, 5.971], [-6.581, -6.581, 5.971]], "the_16_nearest_atoms_from_the_guest_by_charge_Å": {"+2, not settled": [["O", -1.09, -0.07, 1.6], ["O", 1.36, -0.01, 1.46], ["O", 0.11, -2.02, -0.02], ["O", 0.02, 2.03, -0.03], ["O", -1.9, 0.02, -0.8], ["O", 1.49, 0.39, -1.45], ["Si", 0.19, -0.03, 2.64], ["O", 0.62, 1.09, -2.44], ["O", 0.0, -1.41, -2.55], ["Hf", -3.21, 0.0, 1.08], ["Si", 0.09, 3.26, 1.08], ["Si", 0.11, -3.25, 1.08], ["Si", 0.16, -0.2, -3.51], ["Si", -3.1, -0.02, -1.93], ["Hf", 3.54, 0.0, 1.19], ["Si", 3.19, 0.06, -2.06]], "0, not settled": [["O", 1.22, 0.0, 1.55], ["O", -1.23, 0.0, 1.55], ["O", 0.0, -2.02, -0.02], ["O", 0.0, 2.02, -0.02], ["O", 2.03, 0.0, -0.81], ["O", -2.03, 0.0, -0.81], ["Si", 0.0, 0.0, 2.66], ["O", 0.0, -1.32, -2.53], ["O", 0.0, 1.32, -2.54], ["Si", 0.0, 0.0, -3.42], ["Si", 0.0, -3.26, 1.07], ["Si", 0.0, 3.26, 1.06], ["Hf", 3.34, 0.0, 1.03], ["Hf", -3.35, 0.0, 1.03], ["Si", 3.21, 0.0, -1.94], ["Si", -3.22, 0.0, -1.94]], "-1, not settled": [["O", 0.0, -2.03, 0.04], ["O", 0.0, 2.03, 0.04], ["O", 1.27, 0.0, 1.73], ["O", -1.28, 0.0, 1.73], ["O", 2.1, 0.0, -0.71], ["O", -2.12, 0.0, -0.71], ["Si", 0.0, 0.0, 2.73], ["O", -0.01, -1.32, -2.46], ["O", -0.01, 1.33, -2.46], ["Si", -0.01, 0.0, -3.34], ["Si", 0.0, -3.24, 1.15], ["Si", 0.0, 3.24, 1.15], ["Hf", 3.3, 0.0, 1.13], ["Hf", -3.31, 0.0, 1.13], ["Hf", 0.0, -3.23, -1.87], ["Hf", 0.0, 3.23, -1.86]], "-2, not settled": [["O", 0.0, -2.16, 0.34], ["O", 2.17, 0.01, -0.33], ["O", -2.17, 0.01, -0.33], ["O", 0.0, 2.17, 0.34], ["O", 0.0, -1.29, -2.11], ["O", -1.31, 0.01, 2.12], ["O", 1.31, 0.01, 2.12], ["O", 0.0, 1.33, -2.12], ["Si", 0.0, 0.01, -3.02], ["Si", 0.0, 0.01, 3.03], ["Hf", 0.0, -3.24, -1.49], ["Hf", 3.25, 0.01, 1.49], ["Hf", -3.25, 0.01, 1.5], ["Hf", 0.0, 3.26, -1.49], ["Si", 0.0, -3.29, 1.48], ["Si", -3.3, 0.01, -1.48]], "-3, not settled": [["O", 2.2, 0.0, -0.32], ["O", -2.2, 0.0, -0.31], ["O", 0.0, 2.2, 0.36], ["O", 0.0, -2.2, 0.36], ["O", 0.0, -1.38, -2.2], ["O", 0.0, 1.38, -2.21], ["O", -1.37, 0.0, 2.24], ["O", 1.37, 0.0, 2.24], ["Si", 0.0, 0.0, -2.99], ["Si", 0.0, 0.0, 3.04], ["Hf", 0.0, -3.24, -1.46], ["Hf", 0.0, 3.24, -1.46], ["Hf", 3.23, 0.0, 1.51], ["Hf", -3.24, 0.0, 1.51], ["Si", 3.31, 0.0, -1.46], ["Si", -3.31, 0.0, -1.46]], "-4, not settled": [["O", 2.2, -0.01, 0.2], ["O", -2.2, -0.01, 0.2], ["Si", 0.0, -0.01, -2.29], ["O", 0.0, 2.25, 0.92], ["O", 0.0, -2.27, 0.91], ["O", 0.0, -1.64, -1.97], ["O", 0.0, 1.63, -1.99], ["O", 1.31, -0.01, 2.69], ["O", -1.31, -0.01, 2.69], ["Hf", 0.0, 3.25, -0.89], ["Hf", 0.0, -3.28, -0.9], ["Si", 3.33, -0.01, -0.92], ["Si", -3.33, -0.01, -0.92], ["Si", 0.0, -0.01, 3.59], ["O", 1.23, -0.01, -3.49], ["O", -1.23, -0.01, -3.49]]}}}, "notes": {"on all the methods": ["Charges from +2 to −4 were calculated, in a supercell of 96 atoms whose images lie 11.1 Å apart. There, at one mean-value k-point, away from Γ, VASP relaxed 35 defect structures with PBEsol, and then, with r²SCAN, the best at each charge that the defect held. A relaxation stops, often at its first step in the second functional, once it is predicted to gain under 4 meV more in the first or 8 meV in the second (16 after its first step), and that gain is counted. One that runs out of steps may have up to 50 meV left. The size correction (after Kumagai and Oba) uses a static permittivity of 11.6.", "Only the nearest neighbours are listed, so longer bonds may be left out.", "Every value leaves out spin–orbit coupling, which in r²SCAN hardly changes the host's gap.", "The host was relaxed with its symmetry kept. On a coarser k-mesh that both codes took, VASP's gap with the supercell's PAW files differs from our DFT code's in HSE06 by −0.108 eV (−1.5%), and in DD-RSH-CAM by −0.195 eV (−2.2%). The conduction-band bottom is set by our DFT code's gap, so depths below it from VASP's cells would change by as much against VASP's own.", "DD-RSH-CAM's share of exact exchange comes from the electronic permittivity in r²SCAN, and wasn't made self-consistent. Fitted to the screening in the random-phase approximation on r²SCAN's bands, its inverse range is 1.49 Å⁻¹.", "The search can miss a lower structure. In the quickest 59 settled defects of a random sample, twelve further random starting structures at each charge that they held lowered the least energy at some Fermi level by over 0.1 eV in 8, in r²SCAN's first supercell, and by up to 1.3 eV (26% of that gap). This record's search had no such random structures.", "To scale any error here, 0.1 eV is 1.4% of this crystal's gap in HSE06. The tests and other runs of ours that the methods' notes cite mostly used earlier builds of the programs."], "on r²SCAN": ["The band edges are HSE06's, by our DFT code, 7.2 eV apart, with the top placed by VASP. Aligned by the mean electrostatic potential, HSE06's valence-band top lies 0.82 eV below r²SCAN's, and its conduction-band bottom 0.48 eV above r²SCAN's, whose gap is 5.95 eV with the supercell's settings. Unless it is said below, a deep level stays put while those edges move, so its depth changes by that edge's shift.", "The defect's levels aren't settled, since at a charge of −4 a run didn't finish or didn't settle.", "The study goes on without counting those runs of the defect, so none of the numbers below is settled. As the Fermi level rises through the gap, the defect's charge goes from +2 to 0, then −1, then −2, then −3, then −4. (+2/0) lies 0.59 eV above the valence-band top and 6.65 eV below the conduction-band bottom. It takes more than one electron at once (negative U), and there the charge +1 lies 0.55 eV higher. (0/−1) lies 2.04 eV above the valence-band top and 5.21 eV below the conduction-band bottom. (−1/−2) lies 3.11 eV above the valence-band top and 4.14 eV below the conduction-band bottom. (−2/−3) lies 5.03 eV above the valence-band top and 2.21 eV below the conduction-band bottom. (−3/−4) lies 7.12 eV above the valence-band top and 0.13 eV below the conduction-band bottom.", "At a charge of −2, with two unpaired electrons and 78% of the atoms' spin on one Pd, it has 8 O at 2.18 to 2.50 Å, where Hf had 8 O at 2.12 to 2.26 Å. At a charge of −3, with one unpaired electron and 85% of the atoms' spin on one Pd, it has 8 O at 2.22 to 2.63 Å, where Hf had 8 O at 2.12 to 2.26 Å. At a charge of −1, with one unpaired electron and 63% of the atoms' spin on one Pd, it has 6 O at 2.03 to 2.23 Å, where Hf had 8 O at 2.12 to 2.26 Å (of which 2 O are now 2.79 Å away), and lies 0.3 Å off the site. At a charge of 0, it has 6 O at 1.98 to 2.19 Å, where Hf had 8 O at 2.12 to 2.26 Å (of which 2 O are now 2.86 Å away), and lies 0.4 Å off the site. At a charge of −4, it has 6 O at 2.21 to 2.58 Å and 1 Si at 2.29 Å, where Hf had 8 O at 2.12 to 2.26 Å (of which 2 O are now 2.99 Å away), and lies 0.6 Å off the site, and 2 O atoms have moved 0.8 Å away from the defect's site.", "Formation energy, not settled: 2.19 eV with the Fermi level in mid-gap (3.11 eV at the valence-band top and −7.40 eV at the conduction-band bottom), under the conditions of growth that favour the defect most, with chemical potentials, counted from the elements at 0 K, of −0.08 eV for Pd and −9.45 eV for Hf, in equilibrium with O₂ gas at 1000 K and 1 bar, solid PdO from the Materials Project and solid SiO₂ from the Materials Project. Where the energy is below zero, the defect would form until it had moved the Fermi level.", "At a charge of −1 the defect can capture an electron from the conduction-band bottom, which frees 4.14 eV. Its luminescence isn't settled, since its levels aren't, so these numbers are only for information. The atoms then move, by 4.1 amu^½ Å in mass-weighted distance, and give 1.05 eV to phonons, so the emission peaks at 3.09 eV. Of that relaxation, 0.41 eV is the correction for the cell's size, mostly for the ions' polarisation beyond it. The motion and its forces are only those within the cell. By the forces that set off that motion, the phonons' mean energy is 88 meV, and so the Huang–Rhys factor is 12. That makes the band 0.71 eV wide at half its height in the cold, and 0.74 eV at 300 K. The two states' parabolas cross 2.3 eV up, which is the classical barrier to capture without light. Any error in HSE06's gap passes into these energies.", "At a charge of −4 at least one starting structure didn't settle, or moved atoms too far out for this cell, and is left out. Where Pd has a partly filled d or f shell, its levels are less sure, since r²SCAN misplaces such a shell. That near the conduction-band bottom, and at so high a charge, (−3/−4) may not lie in the gap at all, given the error of the correction for the cell's size. (+2/0) lies inside r²SCAN's own valence band, and is in the gap only if it really stays put while that edge moves to HSE06's.", "The chemical potentials rest on energies at 0 K in r²SCAN, by our DFT code, of the elements, the host and any competing phases, each relaxed within its symmetry and searched for lower magnetic states in small cells. Those phases were picked from lists of known and predicted crystals by earlier calculations and learned potentials' estimates, so one may have been missed. Unmeasured cells that seem to be only the host with a little of the guest weren't counted."], "on HSE06": ["The defect's levels aren't settled, since at a charge of −4 a run didn't finish or didn't settle. The study goes on without counting those runs of the defect, so none of the numbers below is settled.", "Our DFT code then relaxed the perfect cell and eight of the defect's structures in HSE06, on the same lattice. The perfect cell's atoms moved by up to 0.01 Å, which gained 0.07 eV, and the defect's structures were given the same moves beforehand. The valence-band top and the gap of 7.24 eV are HSE06's by our DFT code for the crystal's own cell, whose atoms were relaxed likewise, but on a k-mesh and with its symmetry kept. That hardly changed the gap.", "At each structure's end our DFT code searched for a lower electronic state, with the net spin free. The atoms were held in that search, so it can miss a state that is lower only once they have moved. For the states that count it found none more than 0.03 eV lower.", "As the Fermi level rises through the gap, the defect's charge goes from +2 to 0, then −1, then −2, then −3. (+2/0) lies 0.77 eV above the valence-band top and 6.47 eV below the conduction-band bottom. It takes more than one electron at once (negative U), and there the charge +1 lies 0.22 eV higher. (0/−1) lies 1.83 eV above the valence-band top and 5.41 eV below the conduction-band bottom. (−1/−2) lies 2.96 eV above the valence-band top and 4.28 eV below the conduction-band bottom. (−2/−3) lies 4.92 eV above the valence-band top and 2.32 eV below the conduction-band bottom.", "Counting from the valence-band top, the study from r²SCAN's energies, in the same gap, has (+2/0) at 0.59 eV; (0/−1) at 2.04 eV; (−1/−2) at 3.11 eV; (−2/−3) at 5.03 eV; (−3/−4) at 7.12 eV.", "At a charge of −2, with two unpaired electrons and 78% of the atoms' spin on one Pd, it has 8 O at 2.16 to 2.51 Å, where Hf had 8 O at 2.12 to 2.26 Å. At a charge of −1, with one unpaired electron and 62% of the atoms' spin on one Pd, it has 6 O at 2.01 to 2.23 Å, where Hf had 8 O at 2.12 to 2.26 Å (of which 2 O are now 2.80 Å away), and lies 0.4 Å off the site. At a charge of −3, with one unpaired electron and 84% of the atoms' spin on one Pd, it has 8 O at 2.22 to 2.61 Å, where Hf had 8 O at 2.12 to 2.26 Å. At a charge of 0, it has 6 O at 1.94 to 2.18 Å, where Hf had 8 O at 2.12 to 2.26 Å (of which 2 O are now 2.87 Å away), and lies 0.5 Å off the site. At a charge of +2, it has 6 O at 1.90 to 2.12 Å, where Hf had 8 O at 2.12 to 2.26 Å (of which 2 O are now 2.73 to 2.93 Å away), and lies 0.5 Å off the site, and one O atom has moved 1.0 Å off its site, and two O have formed a bond of 1.44 Å.", "The defect's own relaxation in HSE06 gained 0.09 eV at +2, 0.12 eV at +1, 0.06 eV at 0, 0.04 eV at −1, 0.03 eV at −2, 0.02 eV at −3 and 0.03 eV at −4.", "At a charge of −1 the defect can capture an electron from the conduction-band bottom, which frees 4.28 eV. Its luminescence isn't settled, since its levels aren't, so these numbers are only for information. The atoms then move, by 4.2 amu^½ Å in mass-weighted distance, and give 1.13 eV to phonons, so the emission peaks at 3.16 eV. Of that relaxation, 0.41 eV is the correction for the cell's size, mostly for the ions' polarisation beyond it. The motion and its forces are only those within the cell. By the forces that set off that motion, the phonons' mean energy is 91 meV, and so the Huang–Rhys factor is 12. That makes the band 0.75 eV wide at half its height in the cold, and 0.77 eV at 300 K. The two states' parabolas cross 2.2 eV up, which is the classical barrier to capture without light. Any error in HSE06's gap passes into these energies.", "At a charge of −4 at least one starting structure didn't settle, or moved atoms too far out for this cell, and is left out. Where Pd has a partly filled d or f shell, its levels are less sure, since its starting structures and spins come from semilocal functionals, and a hybrid too can misplace such a shell."], "on DD-RSH-CAM": ["The defect's levels aren't settled, since at a charge of −4 a run didn't finish or didn't settle. The study goes on without counting those runs of the defect, so none of the numbers below is settled.", "Our DFT code then relaxed the perfect cell and eight of the defect's structures in DD-RSH-CAM, on the same lattice. The perfect cell's atoms moved by up to 0.01 Å, which gained 0.30 eV, and the defect's structures were given the same moves beforehand. The valence-band top and the gap of 8.89 eV are DD-RSH-CAM's by our DFT code for the crystal's own cell, whose atoms were relaxed likewise, but on a k-mesh and with its symmetry kept. That narrowed the gap by 0.03 eV. DD-RSH-CAM's share of exact exchange falls from 100% at short range to 27% at long range, which is the inverse of the crystal's electronic permittivity, and is half way between at 0.3 Å. Where a band edge is made of d levels whose shell isn't full, DD-RSH-CAM's gap can be far too wide: by 1 to 3 eV in the monoxides from MnO to NiO (Liu et al., 2020, J. Phys.: Condens. Matter 32, 015502). In our tests it is 0.7 eV too wide in TiO₂, whose shell is empty, and in LiCoO₂, whose cobalt has no moment, it is 6.5 eV where HSE06 gives 4.2.", "At each structure's end our DFT code searched for a lower electronic state, with the net spin free. The atoms were held in that search, so it can miss a state that is lower only once they have moved. For the states that count it found none more than 0.03 eV lower.", "As the Fermi level rises through the gap, the defect's charge goes from +2 to 0, then −1, then −2, then −3. (+2/0) lies 1.88 eV above the valence-band top and 7.01 eV below the conduction-band bottom. It takes more than one electron at once, but there the charge +1 lies 0.03 eV higher, so near that a negative U isn't shown. (0/−1) lies 2.43 eV above the valence-band top and 6.46 eV below the conduction-band bottom. (−1/−2) lies 3.31 eV above the valence-band top and 5.58 eV below the conduction-band bottom. (−2/−3) lies 6.06 eV above the valence-band top and 2.83 eV below the conduction-band bottom.", "Counting from the valence-band top, the study from r²SCAN's energies, in HSE06's gap of 7.2 eV, has (+2/0) at 0.59 eV; (0/−1) at 2.04 eV; (−1/−2) at 3.11 eV; (−2/−3) at 5.03 eV; (−3/−4) at 7.12 eV. That puts (+2/0) 6.65 eV, (0/−1) 5.21 eV, (−1/−2) 4.14 eV, (−2/−3) 2.21 eV and (−3/−4) 0.13 eV below HSE06's conduction-band bottom.", "At a charge of −2, with two unpaired electrons and 83% of the atoms' spin on one Pd, it has 8 O at 2.18 to 2.50 Å, where Hf had 8 O at 2.13 to 2.26 Å. At a charge of −1, with one unpaired electron and 65% of the atoms' spin on one Pd, it has 6 O at 2.00 to 2.26 Å, where Hf had 8 O at 2.13 to 2.26 Å (of which 2 O are now 2.80 Å away), and lies 0.4 Å off the site. At a charge of −3, with one unpaired electron and 86% of the atoms' spin on one Pd, it has 8 O at 2.25 to 2.60 Å, where Hf had 8 O at 2.13 to 2.26 Å. At a charge of 0, it has 6 O at 1.91 to 2.21 Å, where Hf had 8 O at 2.13 to 2.26 Å (of which 2 O are now 2.88 Å away), and lies 0.5 Å off the site. At a charge of +2, it has 6 O at 1.88 to 2.13 Å, where Hf had 8 O at 2.13 to 2.26 Å (of which 2 O are now 2.73 to 2.97 Å away), and lies 0.5 Å off the site, and one O atom has moved 1.1 Å off its site, and two O have formed a bond of 1.42 Å.", "The defect's own relaxation in DD-RSH-CAM gained 0.22 eV at +2, 0.59 eV at +1, 0.13 eV at 0, 0.07 eV at −1, 0.02 eV at −2, 0.03 eV at −3 and 0.10 eV at −4.", "At a charge of −1 the defect can capture an electron from the conduction-band bottom, which frees 5.58 eV. Its luminescence isn't settled, since its levels aren't, so these numbers are only for information. The atoms then move, by 4.4 amu^½ Å in mass-weighted distance, and give 1.34 eV to phonons, so the emission peaks at 4.24 eV. Of that relaxation, 0.43 eV is the correction for the cell's size, mostly for the ions' polarisation beyond it. The motion and its forces are only those within the cell. By the forces that set off that motion, the phonons' mean energy is 89 meV, and so the Huang–Rhys factor is 15. That makes the band 0.81 eV wide at half its height in the cold, and 0.84 eV at 300 K. The two states' parabolas cross 3.4 eV up, which is the classical barrier to capture without light. Any error in DD-RSH-CAM's gap passes into these energies.", "At a charge of −4 at least one starting structure didn't settle, or moved atoms too far out for this cell, and is left out. Where Pd has a partly filled d or f shell, its levels are less sure, since its starting structures and spins come from semilocal functionals, and a hybrid too can misplace such a shell."]}, "run_times": ["HSE06 single point, with a search for lower states, in our DFT code, 2 runs (96 atoms): 534 to 658 s each on 8 vCPUs (AMD EPYC).", "HSE06 relaxation, with a search for lower states, in our DFT code, 9 runs (96 atoms): 410 to 4,065 s each on 8 vCPUs (AMD EPYC, Intel Xeon).", "HSE06 band edges of the host in our DFT code (12 atoms): 18 s on 16 vCPUs (AMD EPYC).", "HSE06 relaxation of the host's own cell in our DFT code (12 atoms): 39 s on 8 vCPUs (AMD EPYC).", "HSE06 band edges of the host in our DFT code (12 atoms): 88 s on 8 vCPUs (Intel Xeon).", "DD-RSH-CAM single point, with a search for lower states, in our DFT code, 2 runs (96 atoms): 839 to 918 s each on 8 vCPUs (AMD EPYC).", "DD-RSH-CAM relaxation, with a search for lower states, in our DFT code, 9 runs (96 atoms): 620 to 26,031 s each on 8 vCPUs (AMD EPYC, Intel Xeon).", "DD-RSH-CAM band edges of the host in our DFT code (12 atoms): 33 s on 16 vCPUs (AMD EPYC).", "DD-RSH-CAM relaxation of the host's own cell in our DFT code (12 atoms): 637 s on 8 vCPUs (Intel Xeon).", "DD-RSH-CAM band edges of the host in our DFT code (12 atoms): 148 s on 8 vCPUs (Intel Xeon)."]}